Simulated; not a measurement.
{"formula": "FeGa2F9", "space_group": "P-3m1", "property": "refractive index and optical absorption", "method": {"name": "r²SCAN+U by independent particles, moved to HSE06's gap, without excitons, local fields, phonons or spin–orbit coupling", "program": "dft", "known_error": "We have no test on magnets, and in our tests on 54 other crystals with direct gaps over 1.2 eV, it missed the refractive index measured below the gap by 3% on average."}, "notes": ["In a magnet one shift for all transitions is crude, and those within an ion's own shell, which colour many such crystals, are missing.", "The onsets share the error of HSE06's gap. In our tests on 44 magnetic insulators of 3d metals, HSE06 missed the measured gap, mostly an edge of absorption, by 0.7 eV on average, and was usually too wide.", "The remaining notes are on the crystal's structure and ground state.", "In our tests on five chlorides and bromides, the gap in r²SCAN with a U was up to 1.5 eV too narrow. We have tested no fluoride, whose gap may be several eV too narrow.", "r²SCAN+U can choose the wrong magnetic order, or give one to a crystal that really has none."], "structure": {"cell": {"a": 5.366, "c": 6.575}, "sites": [["Fe", "1a", 0, 0, 0], ["Ga", "2d", "1/3", "2/3", 0.3366], ["F", "3f", 0.5, 0, 0.5], ["F", "6i", 0.1688, 0.8312, 0.1704]], "relaxed_in": "r²SCAN+U (U = 2.5 eV on Fe)", "starting_structure": "a calculated one, made by putting other elements into a structure from the Materials Project or the Crystallography Open Database and relaxing it with the learned potential PET-OMat"}, "values": {"refractive_index_at_long_wavelengths": 1.44, "electronic_permittivity": 2.09, "refractive_index_at_589_nm": 1.46, "birefringence_at_long_wavelengths": 0.002, "birefringence_at_589_nm": 0.002, "abbe_number": 53, "onset_of_direct_absorption_at_1_per_μm_eV": 5.7, "onset_above_band_gap_eV": 0.34, "onset_of_direct_absorption_at_10_per_μm_eV": 6.0, "direct_absorption_at_589_nm_per_μm": 0, "efficiency_of_an_ideal_solar_cell_0.5_μm_thick_by_direct_absorption_percent": 0.0}, "ground_state": {"method": "r²SCAN+U", "program": "dft", "energy_above_hull_meV_per_atom": 28, "magnetic_order": "antiferromagnetic"}, "notes_on_the_results": {"notes": ["Every transition is moved up by 1.33 eV, which makes the least direct gap 5.37 eV, as in HSE06. That is also its band gap, to within 0.02 eV.", "The transition across r²SCAN+U's least direct gap is forbidden or nearly so: its Kane energy 2|p|²/m is under 0.01 eV. No transition at that point up to 3.0 eV higher has a mean Kane energy of 1 eV.", "Direct absorption that is under 1 per μm, but can still matter in a thick piece, begins at the least direct gap of 5.37 eV.", "The polarisations' onsets lie close together: their spread, from where one reaches 1 per μm to where all do, is 0.08 eV.", "Up to 12 eV, the mean ε₂, smoothed by 0.1 eV, has peaks of 1.4 at 6.3 eV, 0.88 at 7.3 eV and 1.0 at 9.6 eV."]}, "run_times": {"this_property": ["HSE06 single point with band energies (24 atoms, 24 k-points, bands at 5 k-points, spin-polarised): 93 s on 16 vCPUs (Intel Xeon).", "r²SCAN+U single point with independent-particle optics (24 atoms, 144 k-points, 186 bands, k·p interpolation between the k-points, spin-polarised): 2.3 min on 16 vCPUs (Intel Xeon).", "r²SCAN+U single point with independent-particle optics (24 atoms, 144 k-points, 1 k-point for the optics, 52 empty bands, spin-polarised): 73 s on 16 vCPUs (Intel Xeon).", "Together these used 81 vCPU-minutes."]}}